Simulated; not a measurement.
{"formula": "C13H20N2O", "space_group": "P-1", "property": "relaxed structure and formation energy", "method": {"name": "r²SCAN+rVV10", "program": "dft", "known_error": "On molecular and organic crystals with hydrogen in our tests, none with a Hubbard U, it put 14 formation energies 0.1 eV per atom below their measured enthalpies, and made volumes 5% too small, on average. Its competing phases and elements may have used any of our builds. Put on one zero, their energies agreed within 0.13 meV per atom in nine of ten, but about one magnetic run in fifty ended in another state."}, "notes": ["The hull is built from a list of measured and predicted phases of these elements, in the same method. Most of those were relaxed by a learned potential and then loosely by DFT, which in a few left the potential's cell as it was.", "The formation energy leaves out zero-point energy, which matters with so much hydrogen, and in our tests those of compounds rich in N–H bonds lay 0.06 to 0.19 eV per atom below their measured enthalpies.", "The cohesive energy is relative to free atoms, and not to free molecules.", "An organic compound can lie far above the hull and still keep, since its bonds change only over high barriers.", "The groups are judged by their atoms' distances, and leave out bonds to metals.", "A label such as C1 counts that element's sites, in the structure's order.", "The formation energy is relative to graphite, H₂ molecules, O₂ molecules and N₂ molecules.", "Our list of phases has no other structure of this formula, so none was compared.", "In a crystal of molecules, the gap in r²SCAN+rVV10 was typically 35 to 45% narrower than by G₀W₀ in our tests."], "structure": {"cell": {"a": 6.942, "b": 8.027, "c": 10.861, "alpha": 89.12, "beta": 87.48, "gamma": 67.04}, "sites": [["C", "2i", 0.096, 0.2055, 0.2237], ["C", "2i", 0.1454, 0.7056, 0.7964], ["C", "2i", 0.1772, 0.6053, 0.9201], ["C", "2i", 0.1994, 0.2007, 0.4363], ["C", "2i", 0.2024, 0.3397, 0.2365], ["C", "2i", 0.1994, 0.3736, 0.3754], ["C", "2i", 0.2043, 0.8081, 0.2443], ["C", "2i", 0.2061, 0.9217, 0.3525], ["C", "2i", 0.2297, 0.8514, 0.8047], ["C", "2i", 0.2637, 0.5712, 0.6937], ["C", "2i", 0.2653, 0.9331, 0.9078], ["C", "2i", 0.3328, 0.0709, 0.8671], ["C", "2i", 0.3373, 0.0689, 0.7401], ["H", "2i", 0.0769, 0.8745, 0.183], ["H", "2i", 0.0598, 0.4899, 0.4044], ["H", "2i", 0.081, 0.6926, 0.9946], ["H", "2i", 0.0857, 0.2262, 0.514], ["H", "2i", 0.1252, 0.4639, 0.1849], ["H", "2i", 0.137, 0.4872, 0.9151], ["H", "2i", 0.1672, 0.1151, 0.1456], ["H", "2i", 0.1956, 0.6838, 0.2798], ["H", "2i", 0.2147, 0.4575, 0.6941], ["H", "2i", 0.2409, 0.6332, 0.6024], ["H", "2i", 0.2436, 0.8974, 1.0019], ["H", "2i", 0.2648, 0.9062, 0.6132], ["H", "2i", 0.3412, 0.5585, 0.9439], ["H", "2i", 0.3529, 0.7728, 0.1916], ["H", "2i", 0.3347, 0.3999, 0.4019], ["H", "2i", 0.3535, 0.1162, 0.4694], ["H", "2i", 0.3634, 0.2763, 0.1995], ["H", "2i", 0.3757, 0.1585, 0.9245], ["H", "2i", 0.3833, 0.1483, 0.6731], ["H", "2i", 0.4312, 0.5168, 0.7094], ["O", "2i", 0.2689, 0.8473, 0.4526], ["N", "2i", 0.15, 0.1012, 0.3386], ["N", "2i", 0.2755, 0.9356, 0.7035]], "relaxed_in": "r²SCAN+rVV10", "before_relaxation": {"source": "a measured one from the Crystallography Open Database", "space_group": "P-1", "cell": {"a": 7.075, "b": 8.131, "c": 11.125, "alpha": 89.33, "beta": 88.88, "gamma": 68.22}, "sites": [["C", "2i", 0.0943, 0.2053, 0.2264], ["C", "2i", 0.1415, 0.7101, 0.7951], ["C", "2i", 0.1728, 0.6125, 0.9169], ["C", "2i", 0.1979, 0.2033, 0.4358], ["C", "2i", 0.2013, 0.3376, 0.2392], ["C", "2i", 0.2008, 0.3729, 0.3749], ["C", "2i", 0.2014, 0.8131, 0.2493], ["C", "2i", 0.2037, 0.927, 0.3548], ["C", "2i", 0.2259, 0.855, 0.8037], ["C", "2i", 0.256, 0.5783, 0.696], ["C", "2i", 0.2628, 0.9372, 0.9034], ["C", "2i", 0.3324, 0.0715, 0.863], ["C", "2i", 0.337, 0.0671, 0.7399], ["H", "2i", 0.0752, 0.8697, 0.2049], ["H", "2i", 0.0789, 0.4765, 0.3987], ["H", "2i", 0.0877, 0.6924, 0.9786], ["H", "2i", 0.0936, 0.2323, 0.501], ["H", "2i", 0.127, 0.4488, 0.1952], ["H", "2i", 0.1345, 0.5089, 0.9105], ["H", "2i", 0.1598, 0.1242, 0.158], ["H", "2i", 0.2089, 0.6966, 0.2784], ["H", "2i", 0.2114, 0.4776, 0.6974], ["H", "2i", 0.2267, 0.6374, 0.6175], ["H", "2i", 0.2448, 0.9089, 0.9848], ["H", "2i", 0.261, 0.91, 0.622], ["H", "2i", 0.3162, 0.5741, 0.939], ["H", "2i", 0.3184, 0.7988, 0.1962], ["H", "2i", 0.324, 0.3952, 0.397], ["H", "2i", 0.3324, 0.1339, 0.4702], ["H", "2i", 0.3425, 0.2868, 0.207], ["H", "2i", 0.3689, 0.1495, 0.912], ["H", "2i", 0.3778, 0.1422, 0.6881], ["H", "2i", 0.4027, 0.5359, 0.7102], ["O", "2i", 0.2637, 0.8562, 0.4536], ["N", "2i", 0.1485, 0.1035, 0.3399], ["N", "2i", 0.2728, 0.936, 0.704]]}}, "values": {"formation_energy_eV_per_atom": -0.171, "energy_above_hull_meV_per_atom": 108, "cohesive_energy_eV_per_atom": 4.6, "band_gap_eV": 4.39, "gap_is_direct": true, "least_direct_gap_eV": 4.39, "density_g_per_cm3": 1.31, "volume_Å3_per_atom": 7.73, "magnetic_order": "none", "covalent_groups_of_non_metals_per_formula_unit": {"C13H20N2O": 1}, "dimensions_of_bonding": 0, "is_polar": false, "nearest_neighbours_Å": {"H–N": 1.03, "C–H": 1.08, "C–O": 1.24, "C–N": 1.35, "C–C": 1.38}, "neighbours": {"C1": "1 H at 1.09 Å, 1 N at 1.47 Å and 2 C at 1.54 and 1.57 Å", "C2": "4 C (1 at 1.50, 2 at 1.53 and 1 at 1.57 Å)", "C3, C7 and C10": "3 H at 1.09 Å and 1 C at 1.50 to 1.53 Å", "C4": "2 H at 1.09 Å (108° apart), 1 N at 1.47 Å and 1 C at 1.53 Å (N–C–C 105°)", "C5 and C6": "2 H at 1.09 Å (107 to 108° apart) and 2 C at 1.53 to 1.54 Å (C–C–C 105 to 106°)", "C8": "1 O at 1.24 Å, 1 N at 1.35 Å and 1 C at 1.50 Å", "C9": "1 N at 1.37 Å and 2 C at 1.39 and 1.50 Å", "C11 and C12": "1 H at 1.08 Å and 2 C at 1.38 to 1.42 Å (C–C–C 107 to 108°)", "C13": "1 H at 1.08 Å, 1 N at 1.37 Å and 1 C at 1.38 Å (N–C–C 108°)", "H1, H2, H3, H4, H5, H6, H7, H8, H9, H10, H11, H13, H14, H15, H16, H17, H18, H19 and H20": "1 C at 1.08 to 1.09 Å", "H12": "1 N at 1.03 Å, facing 1 O at 1.81 Å (N–H···O 175°)", "O": "1 C at 1.24 Å", "N1": "3 C (1 at 1.35 and 2 at 1.47 Å)", "N2": "1 H at 1.03 Å and 2 C at 1.37 Å (C–N–C 110°)"}, "lowest_mixture_of_other_formulas": [{"formula": "CH4", "space_group": "I-43m", "share_of_atoms": 0.417, "formation_energy_eV_per_atom": -0.258, "structure_is_from": "the Materials Project"}, {"formula": "C", "share_of_atoms": 0.278}, {"formula": "NH3·H2O", "space_group": "Pbca", "share_of_atoms": 0.194, "formation_energy_eV_per_atom": -0.675}, {"formula": "NH3", "space_group": "P2_13", "share_of_atoms": 0.111, "formation_energy_eV_per_atom": -0.365, "structure_is_from": "the Materials Project"}], "energy_above_that_mixture_meV_per_atom": 108}, "measured": ["Measured at 173 K: a = 7.075 Å, b = 8.131 Å, c = 11.125 Å, α = 89.33°, β = 88.88° and γ = 68.22° (Journot et al., Acta Crystallographica C, 2012; COD 2018412). The relaxed volume is 6.3% smaller. In the measured cell, the relaxed fractional coordinates put every atom but H within 0.07 Å of its measured place, and every H within 0.27 Å. A measured place of H is often rough, above all where it was found with X-rays, which hardly see H and put it too near the atom that it is bonded to."], "notes_on_the_results": {"notes": ["DFT reaches this structure both by itself and after a learned potential has taken the relaxation's first steps. No distortion of lower symmetry was looked for, except any that an order of spins or orbitals brings, so the crystal may be unstable against one.", "Its volume ends 6% smaller than in the measured structure from which it began. The calculation leaves out thermal and zero-point expansion.", "The strongest bonds, judged by their lengths, form separate C₁₃H₂₀ON₂ groups, and the shortest contact between those is H–O at 1.81 Å. Between atoms other than H it is O–N at 2.83 Å.", "No moments survive from a start with parallel spins.", "The band gap is direct, at the zone-boundary point k = (0.5, 0.5, 0). The valence bands are as high at the zone-boundary point k = (0.5, 0.5, 0.5), to within 0.01 eV. Here k is in the reciprocal axes of the conventional cell."]}, "run_times": {"relaxation_and_ground_state": ["The learned potential PET-MAD, first guess at the structure, which DFT may not use (72 atoms): 60 s on 4 vCPUs (AMD EPYC).", "r²SCAN+rVV10 single point, 2 runs (72 atoms, 18 k-points, spin-polarised): 12 to 17 s each on 16 vCPUs.", "r²SCAN+rVV10 relaxation, 4 runs (72 atoms): from 10 s (18 k-points, 2 steps) to 35 s (18 k-points, 14 steps) on 16 vCPUs (AMD EPYC), summing to 93 s.", "r²SCAN+rVV10 single point with band energies, 3 runs (72 atoms, 18 k-points): from 10 s (bands at 15 k-points) to 15 s (bands at 89 k-points) on 16 vCPUs (AMD EPYC), summing to 39 s.", "Together these used 47 vCPU-minutes."]}}